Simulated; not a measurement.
{"material": "I4/mcm Mo₅Si₃(101) on Fd-3m LaRu₂(111)", "family": "joints between two conductors", "design": {"substrate": "LaRu2", "film": "Mo5Si3", "fit": 1}, "method": "One abrupt interface between two stoichiometric slabs in vacuum, at 0 K, with the film strained to the substrate. Indices are on the axes of each space group's standard setting. Each crystal was relaxed beforehand in r²SCAN+rVV10 in VASP. The learned potential PET-MAD ranked its faces and endings, and with D3 chose the arrangement, and but for magnetic metals and some other magnets set the film's thinning and inner displacements and each slab's far face, which DFT holds as they are. r²SCAN+rVV10 in our DFT code (PAW, 480 eV, dipole correction) relaxed up to 6 Å on each side of the interface, and the same atoms of each slab alone, for up to three pairs of endings. The values are those of the pair with the highest work of separation less the cost of its two cuts, which is the potential's less what the bare slabs gain in DFT.", "check_against_measurements": {"summary": "The works were compared with published values for 30 pairs. The 6 pairs of solid elements, whose values rest on estimated surface energies, were 0.27 J/m² off (root mean square), but the 24 of a metal on a carbide, nitride or boride, mostly measured as liquid drops and then raised by 28% (the median by which the solid metals' calculated surface energies exceed their liquids' measured surface tensions), were 1.3 J/m² too high on average, and their differences hardly beat predicting none (1.15 against 1.26 J/m²). The work functions of 41 faces, nearly all of elements, were 0.31 eV off, and 0.11 eV too low on average. Works between other compounds, and the distance, are unchecked. About a fifth of the library was added after this comparison: most of its magnets, ordered alloys and semimetals, every crystal of over 24 atoms, and those with Pr, Nd or a noble gas.", "properties": {"work of separation": {"bar": "missed, with an error in a change of 1.18 J/m², against a bar of 0.45 and 1.44 for predicting no change", "least_change_taken_as_resolved": "1.45 J/m²"}, "contact potential": {"bar": "missed, with an error in a change of 0.41 eV, against a bar of 0.30 and 0.82 for predicting no change", "least_change_taken_as_resolved": "0.45 eV"}}}, "warnings": ["Nothing tests whether the two crystals would react, or whether this interface could be grown. Other faces, endings or oxygen contents can give very different values."], "caution": "Some of these results are doubtful; see the notes after them.", "substrate": {"formula": "LaRu2", "space_group": "Fd-3m", "lattice_lengths_A": [7.657, 7.657, 7.657], "face": "(111)", "cells_in_the_ending": 1, "outer_planes_before_relaxing": "Ru, La at 0.6 Å, Ru₃ at 2.2 Å", "bare_work_function_eV": 2.63}, "film": {"formula": "Mo5Si3", "space_group": "I4/mcm", "lattice_lengths_A": [9.634, 9.634, 4.892], "face": "(101)", "cells_in_the_ending": 1, "outer_planes_before_relaxing": "Mo, MoSi at 0.5 Å, Mo₂Si at 0.8 Å, Si at 1.1 Å", "note": "The lattice lengths are the unstrained crystal's, and the bare levels the strained film's.", "bare_work_function_eV": 4.62}, "fit": "2 cells of Mo₅Si₃(101) on 4 of LaRu₂(111), with [010] along [1-21], in 101.6 Å² and 168 atoms; the film is strained by +0.2% and −2.6% in the plane and +1.0% along its normal", "values": {"work_of_separation_J_per_m2": 3.48, "shortest_distance_across_A": 2.4, "contact_potential_eV": 1.99}, "standard_errors": {"work_of_separation_J_per_m2": 0.07, "contact_potential_eV": 0.17, "shortest_distance_across_A": 0.01}, "definitions": {"work_of_separation_J_per_m2": "The energy to part the interface into two relaxed slabs, with the film still strained.", "shortest_distance_across_A": "The shortest distance between an atom of the substrate and one of the film.", "contact_potential_eV": "The film's work function less the substrate's, on the bare faces that join.", "standard_errors": "Rough allowances for tied endings, a field in a slab, charge in r²SCAN's bands or a semimetal's gap on the k-mesh. They aren't statistical, and leave out the method's own error."}, "search": ["the learned potential PET-MAD, with D3's dispersion, relaxed 96 placings of 6 pairs of endings, and has a work of separation of 3.64 J/m² for this one", "LaRu₂ ends, before relaxing and in one cell of its face, in Ru, La at 0.6 Å, Ru₃ at 2.2 Å", "Mo₅Si₃ ends, before relaxing and in one cell of its face, in Mo, MoSi at 0.5 Å, Mo₂Si at 0.8 Å, Si at 1.1 Å"], "other_endings": ["in the same DFT with Mo₅Si₃ ending in Mo, Mo at 0.7 Å, MoSi at 1.2 Å, Mo₂Si at 1.5 Å, which ranks 0.05 J/m² behind: contact potential +1.64 eV and work of separation 3.61 J/m² (its joined cell's furthest atom, of La, moved 2.25 Å; less sure, for a rearranged joined cell and a rearranged bare slab)", "in the same DFT with Mo₅Si₃ ending in MoSi, Mo₂Si at 0.4 Å, Si at 0.7 Å, Mo at 1.1 Å, which ranks 0.20 J/m² behind: contact potential +1.88 eV and work of separation 3.44 J/m² (its joined cell's furthest atom, of Ru, moved 1.84 Å; less sure, for a rearranged joined cell and a rearranged bare slab)", "another pair of endings ties with the first, in this ranking or in the potential's alone, so its values could have come first"], "bonding": "shortest distance across 2.40 Å (Mo–Ru, the film's atom first); contacts within 1.17 times their covalent radii and 0.7 Å of both atoms' shortest: Mo–Ru 11.8 per nm² at 2.40–2.94 Å, Si–Ru 3.0 per nm² at 2.54–2.58 Å, Si–La 8.9 per nm² at 2.96–3.50 Å, Mo–La 5.9 per nm² at 3.12–3.75 Å", "structure": {"cell_A": [[0.0, 9.378, 0.0], [-10.829, 0.0, 0.0], [0.0, 0.0, 40.32]], "symbols": "La Ru Ru Ru La Ru La Ru Ru Ru La Ru La Ru Ru Ru La Ru La Ru Ru Ru La Ru La Ru Ru Ru La Ru La Ru Ru Ru La Ru La Ru Ru Ru La Ru La Ru Ru Ru La Ru La Ru Ru Ru La Ru La Ru Ru Ru La Ru La Ru Ru Ru La Ru La Ru Ru Ru La Ru Mo Si Mo Mo Si Mo Si Mo Mo Si Mo Mo Si Mo Si Mo Mo Si Mo Mo Si Mo Si Mo Mo Si Mo Mo Si Mo Si Mo Mo Si Mo Mo Si Mo Si Mo Mo Si Mo Mo Si Mo Si Mo Mo Si Mo Mo Si Mo Si Mo Mo Si Mo Mo Si Mo Si Mo Mo Si Mo Mo Si Mo Si Mo Mo Si Mo Mo Si Mo Si Mo Mo Si Mo Mo Si Mo Si Mo Mo Si Mo Mo Si Mo Si Mo", "substrate_atoms": 72, "positions_from_the_learned_potential_A": [[-5.42, 9.37, 7.1], [-4.04, 2.32, 8.61], [-6.77, 2.33, 8.62], [-2.71, 0.0, 8.61], [-5.43, 9.37, 10.36], [-5.43, 3.12, 10.8], [-2.71, 1.56, 11.44], [-6.77, 3.91, 13.07], [-4.06, 3.91, 13.07], [-5.41, 1.56, 13.07], [-2.74, 1.66, 14.75], [-5.36, 0.05, 15.09], [-5.81, 3.17, 15.91], [-1.48, 0.82, 17.95], [-5.53, 0.56, 17.42], [-3.51, 2.33, 17.43], [-6.08, 2.92, 19.6], [-3.57, 0.55, 19.29], [-8.13, 4.69, 7.1], [-6.75, 7.01, 8.61], [-9.48, 7.02, 8.62], [-5.42, 4.69, 8.61], [-8.13, 4.68, 10.36], [-8.13, 7.81, 10.8], [-5.42, 6.25, 11.44], [-9.48, 8.6, 13.07], [-6.77, 8.6, 13.07], [-8.12, 6.25, 13.07], [-5.21, 6.22, 14.79], [-8.2, 4.69, 15.07], [-7.77, 7.78, 15.9], [-3.79, 4.79, 17.54], [-6.01, 5.75, 17.81], [-4.81, 7.77, 18.51], [-7.54, 7.94, 19.41], [-4.29, 5.56, 19.9], [-0.0, 9.37, 7.1], [-9.46, 2.32, 8.61], [-1.36, 2.33, 8.62], [-8.13, 0.0, 8.61], [-0.01, 9.37, 10.36], [-0.01, 3.12, 10.8], [-8.13, 1.56, 11.44], [-1.35, 3.91, 13.07], [-9.48, 3.91, 13.07], [-10.83, 1.56, 13.07], [-8.25, 1.47, 14.75], [-0.08, 0.06, 15.13], [-10.73, 3.1, 16.39], [-7.97, 1.02, 17.78], [-10.11, 9.12, 17.35], [-8.94, 3.01, 18.77], [-1.75, 3.42, 19.52], [-10.05, 0.79, 19.68], [-2.71, 4.69, 7.1], [-1.34, 7.01, 8.61], [-4.07, 7.02, 8.62], [-0.01, 4.69, 8.61], [-2.72, 4.68, 10.36], [-2.72, 7.81, 10.8], [-0.01, 6.25, 11.44], [-4.06, 8.6, 13.07], [-1.35, 8.6, 13.07], [-2.71, 6.25, 13.07], [-10.79, 6.31, 14.68], [-2.65, 4.7, 15.16], [-2.68, 8.02, 16.33], [-8.26, 5.04, 17.45], [-1.43, 5.49, 17.21], [-10.23, 6.68, 17.63], [-1.31, 7.61, 19.7], [-9.75, 5.32, 19.63], [-1.65, 2.77, 33.22], [-7.78, 2.23, 33.02], [-2.9, 0.01, 32.77], [-5.98, 0.52, 32.84], [-0.43, 0.57, 32.99], [-8.81, 9.34, 32.46], [-9.47, 6.92, 32.63], [-10.09, 2.72, 32.05], [-0.6, 7.94, 31.41], [-1.38, 3.77, 30.87], [-1.9, 1.37, 30.75], [-4.83, 0.68, 30.66], [-10.28, 0.66, 30.59], [-7.75, 1.36, 30.44], [-2.82, 8.45, 30.25], [-9.03, 7.94, 29.82], [-10.34, 2.77, 29.2], [-0.31, 6.92, 28.78], [-0.8, 9.32, 28.53], [-3.72, 0.66, 28.42], [-9.16, 0.66, 28.4], [-6.67, 9.33, 28.3], [-1.7, 2.23, 28.03], [-7.92, 2.76, 27.66], [-9.25, 7.93, 26.98], [-10.06, 3.77, 26.61], [-10.52, 1.36, 26.34], [-2.63, 0.65, 26.23], [-8.04, 0.66, 26.22], [-0.14, 6.05, 26.11], [-0.62, 8.45, 25.85], [-1.42, 3.23, 25.47], [-8.15, 2.76, 24.8], [-8.94, 6.92, 24.39], [-9.42, 9.33, 24.14], [-1.5, 0.66, 24.04], [-6.91, 0.66, 24.03], [-9.86, 4.63, 23.91], [-10.34, 2.21, 23.67], [-0.32, 7.43, 23.25], [-1.6, 3.25, 22.72], [-2.47, 8.44, 22.39], [-8.3, 1.3, 22.02], [-0.49, 0.78, 21.74], [-5.87, 0.63, 21.67], [-3.4, 1.26, 21.69], [-9.45, 8.46, 21.6], [-9.89, 3.16, 21.18], [-7.06, 7.46, 33.22], [-2.37, 6.92, 33.02], [-8.31, 4.7, 32.77], [-0.57, 5.21, 32.84], [-5.84, 5.26, 32.99], [-3.4, 4.65, 32.46], [-4.05, 2.23, 32.63], [-4.68, 7.4, 32.05], [-6.02, 3.25, 31.41], [-6.79, 8.46, 30.87], [-7.31, 6.05, 30.75], [-10.24, 5.37, 30.66], [-4.86, 5.35, 30.59], [-2.34, 6.05, 30.44], [-8.24, 3.77, 30.25], [-3.62, 3.25, 29.82], [-4.93, 7.46, 29.2], [-5.72, 2.23, 28.78], [-6.21, 4.63, 28.53], [-9.13, 5.35, 28.42], [-3.74, 5.35, 28.4], [-1.25, 4.64, 28.3], [-7.11, 6.92, 28.03], [-2.51, 7.45, 27.66], [-3.84, 3.24, 26.98], [-4.64, 8.46, 26.61], [-5.11, 6.05, 26.35], [-8.04, 5.34, 26.22], [-2.62, 5.34, 26.23], [-5.56, 1.36, 26.1], [-6.04, 3.76, 25.85], [-6.83, 7.93, 25.45], [-2.75, 7.44, 24.83], [-3.52, 2.23, 24.38], [-4.0, 4.65, 24.17], [-6.9, 5.35, 24.05], [-1.47, 5.35, 24.06], [-4.48, 9.34, 23.93], [-4.92, 6.93, 23.66], [-5.72, 2.72, 23.24], [-7.04, 7.94, 22.64], [-7.76, 3.77, 22.27], [-2.86, 5.98, 22.09], [-5.81, 5.45, 21.78], [-0.44, 5.32, 21.67], [-8.81, 6.0, 21.78], [-3.91, 3.72, 21.69], [-4.55, 7.94, 21.09]], "relaxed_positions_A": [[-5.42, 9.37, 7.1], [-4.04, 2.32, 8.61], [-6.77, 2.33, 8.62], [-2.71, 0.0, 8.61], [-5.43, 9.37, 10.36], [-5.43, 3.12, 10.8], [-2.71, 1.56, 11.44], [-6.77, 3.91, 13.07], [-4.06, 3.91, 13.07], [-5.41, 1.56, 13.07], [-2.72, 1.63, 14.69], [-5.33, 0.04, 15.13], [-5.76, 3.17, 15.77], [-1.47, 0.82, 17.9], [-5.54, 0.54, 17.44], [-3.6, 2.23, 17.4], [-6.13, 2.91, 19.59], [-3.56, 0.54, 19.27], [-8.13, 4.69, 7.1], [-6.75, 7.01, 8.61], [-9.48, 7.02, 8.62], [-5.42, 4.69, 8.61], [-8.13, 4.68, 10.36], [-8.13, 7.81, 10.8], [-5.42, 6.25, 11.44], [-9.48, 8.6, 13.07], [-6.77, 8.6, 13.07], [-8.12, 6.25, 13.07], [-5.23, 6.22, 14.74], [-8.24, 4.7, 15.1], [-7.79, 7.8, 15.77], [-3.74, 4.64, 17.53], [-5.92, 5.74, 17.75], [-4.82, 7.79, 18.58], [-7.58, 7.9, 19.38], [-4.28, 5.48, 19.86], [-0.0, 9.37, 7.1], [-9.46, 2.32, 8.61], [-1.36, 2.33, 8.62], [-8.13, 0.0, 8.61], [-0.01, 9.37, 10.36], [-0.01, 3.12, 10.8], [-8.13, 1.56, 11.44], [-1.35, 3.91, 13.07], [-9.48, 3.91, 13.07], [-10.83, 1.56, 13.07], [-8.25, 1.49, 14.74], [-0.12, 0.06, 15.19], [-10.77, 3.14, 16.31], [-7.97, 1.0, 17.76], [-10.08, 9.13, 17.4], [-8.97, 3.03, 18.78], [-1.71, 3.43, 19.47], [-10.02, 0.76, 19.72], [-2.71, 4.69, 7.1], [-1.34, 7.01, 8.61], [-4.07, 7.02, 8.62], [-0.01, 4.69, 8.61], [-2.72, 4.68, 10.36], [-2.72, 7.81, 10.8], [-0.01, 6.25, 11.44], [-4.06, 8.6, 13.07], [-1.35, 8.6, 13.07], [-2.71, 6.25, 13.07], [-10.82, 6.32, 14.66], [-2.67, 4.63, 15.25], [-2.69, 8.0, 16.28], [-8.2, 5.02, 17.46], [-1.33, 5.53, 17.24], [-10.09, 6.72, 17.57], [-1.34, 7.55, 19.65], [-9.81, 5.31, 19.58], [-1.67, 2.75, 33.25], [-7.81, 2.21, 33.05], [-2.92, -0.0, 32.8], [-6.0, 0.5, 32.87], [-0.45, 0.55, 33.03], [-8.84, 9.32, 32.5], [-9.49, 6.9, 32.66], [-10.11, 2.7, 32.08], [-0.63, 7.92, 31.44], [-1.4, 3.75, 30.91], [-1.92, 1.35, 30.78], [-4.85, 0.66, 30.69], [-10.3, 0.64, 30.62], [-7.77, 1.34, 30.47], [-2.84, 8.44, 30.28], [-9.06, 7.92, 29.86], [-10.36, 2.75, 29.23], [-0.33, 6.9, 28.82], [-0.82, 9.3, 28.57], [-3.74, 0.64, 28.45], [-9.18, 0.64, 28.43], [-6.69, 9.31, 28.34], [-1.72, 2.21, 28.07], [-7.95, 2.74, 27.69], [-9.27, 7.91, 27.01], [-10.08, 3.75, 26.64], [-10.54, 1.34, 26.36], [-2.65, 0.63, 26.24], [-8.07, 0.64, 26.24], [-0.16, 6.05, 26.14], [-0.65, 8.44, 25.85], [-1.45, 3.22, 25.52], [-8.19, 2.75, 24.81], [-8.95, 6.88, 24.39], [-9.46, 9.28, 24.16], [-1.54, 0.66, 24.04], [-6.94, 0.62, 24.04], [-9.92, 4.59, 23.94], [-10.34, 2.16, 23.62], [-0.37, 7.4, 23.27], [-1.63, 3.2, 22.73], [-2.49, 8.43, 22.35], [-8.32, 1.27, 22.06], [-0.54, 0.74, 21.7], [-5.93, 0.57, 21.69], [-3.46, 1.24, 21.67], [-9.49, 8.43, 21.58], [-9.93, 3.12, 21.15], [-7.09, 7.44, 33.25], [-2.39, 6.9, 33.05], [-8.33, 4.68, 32.8], [-0.59, 5.19, 32.87], [-5.86, 5.24, 33.03], [-3.42, 4.63, 32.5], [-4.07, 2.21, 32.66], [-4.7, 7.39, 32.08], [-6.04, 3.23, 31.44], [-6.82, 8.44, 30.91], [-7.34, 6.04, 30.78], [-10.26, 5.35, 30.69], [-4.89, 5.33, 30.62], [-2.36, 6.03, 30.47], [-8.26, 3.75, 30.28], [-3.64, 3.23, 29.86], [-4.95, 7.44, 29.23], [-5.74, 2.21, 28.82], [-6.24, 4.61, 28.57], [-9.16, 5.33, 28.45], [-3.76, 5.33, 28.43], [-1.27, 4.62, 28.34], [-7.14, 6.9, 28.07], [-2.53, 7.43, 27.69], [-3.86, 3.22, 27.01], [-4.66, 8.44, 26.64], [-5.13, 6.03, 26.36], [-8.06, 5.32, 26.23], [-2.65, 5.33, 26.25], [-5.59, 1.36, 26.13], [-6.06, 3.74, 25.84], [-6.86, 7.91, 25.51], [-2.77, 7.43, 24.85], [-3.55, 2.19, 24.38], [-4.02, 4.6, 24.18], [-6.93, 5.34, 24.04], [-1.51, 5.31, 24.07], [-4.52, 9.29, 23.95], [-4.92, 6.88, 23.63], [-5.76, 2.7, 23.25], [-7.06, 7.88, 22.67], [-7.8, 3.76, 22.24], [-2.88, 5.96, 22.11], [-5.82, 5.43, 21.77], [-0.48, 5.28, 21.64], [-8.88, 5.97, 21.78], [-3.92, 3.7, 21.63], [-4.61, 7.88, 21.08]], "largest_force_eV_per_A": 0.057}, "notes_on_the_results": {"warnings": ["The joined cell has rearranged, moving an atom of Ru in LaRu₂ by 2.1 Å, and another search could end elsewhere.", "Alone, the slab of LaRu₂ has rearranged, moving an atom of Ru by 2.4 Å. Its bare levels are that slab's, and the work is measured against it.", "In the joined cell, through much of the slab of LaRu₂, some distances between neighbours have changed by about 0.5 Å beyond any strain, so it may no longer have the structure that is named."]}, "run_times": ["structure search with the learned potential PET-MAD and D3 (168 atoms): 572 s on 16 vCPUs (AMD EPYC).", "r²SCAN+rVV10 relaxation of a slab in our DFT code, 8 runs (96 to 168 atoms): 79 to 2,184 s each on 16 vCPUs (AMD EPYC, Intel Xeon).", "r²SCAN+rVV10 single point of a slab in our DFT code, 3 runs (168 atoms): 289 to 329 s each on 60 vCPUs (AMD EPYC).", "r²SCAN+rVV10 relaxation of a slab in our DFT code (72 atoms): 1,429 s on 16 vCPUs (Intel Xeon).", "r²SCAN+rVV10 single point of a slab in our DFT code (72 atoms): 456 s on 16 vCPUs (AMD EPYC).", "r²SCAN+rVV10 single point of a slab in our DFT code, 3 runs (96 atoms): 94 to 361 s each on 16 vCPUs (AMD EPYC, Intel Xeon)."]}